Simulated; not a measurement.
{"formula": "AgFeOSe", "space_group": "P4/nmm", "property": "altermagnetism and spin splitting", "method": {"name": "r²SCAN", "program": "dft", "known_error": "Its classing of a given order agreed with a second analysis for all 137 antiferromagnets in our tests, so it is as sure as the calculated order and structure."}, "notes": ["In the calculated order, spins are opposed in half of the Fe–Fe pairs at 3.00 Å and in all at 3.81 Å. The real crystal's pattern can be another.", "The remaining notes are on the crystal's structure and ground state.", "r²SCAN can choose the wrong magnetic order, or give one to a crystal that really has none."], "caution": "The crystal's structure or ground state is in some doubt; see the notes after the results.", "structure": {"origin_choice": 2, "cell": {"a": 3.813, "c": 9.371}, "sites": [["Ag", "2c", 0.25, 0.25, 0.3593], ["Fe", "2c", 0.25, 0.25, 0.9295], ["O", "2a", 0.75, 0.25, 0], ["Se", "2c", 0.25, 0.25, 0.6772]], "relaxed_in": "r²SCAN", "starting_structure": "a calculated one from the Open Quantum Materials Database"}, "values": {"is_altermagnet": false, "largest_spin_moment_within_a_sphere_μB": 3.59}, "ground_state": {"method": "r²SCAN", "program": "dft", "energy_above_hull_meV_per_atom": 63, "magnetic_order": "antiferromagnetic"}, "notes_on_the_results": {"notes": ["It isn't an altermagnet, since a translation takes one spin's atoms to the other's, which makes the two spins' bands the same at every k-point. None of the orders that were searched is one.", "The remaining notes are on the crystal's structure and ground state.", "The crystal's relaxation began in space group Aem2 with 8 atoms in the primitive cell, and ended within 0.03 Å of the higher symmetry of space group P4/nmm.", "Without a U, the gap in r²SCAN of a compound with moments on an open d shell can be several times too narrow."]}}